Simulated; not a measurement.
{"formula": "YAgSnS3", "space_group": "C2/m", "property": "Mössbauer parameters", "of": {"nucleus": "119Sn"}, "method": {"name": "r²SCAN", "program": "dft", "known_error": "In our tests its isomer shifts missed 27 measured ones by 0.12 mm/s on average, and its splittings were typically a quarter off, and too large for tin(II)."}, "notes": ["The parameters are for atoms at rest. Velocities are for the γ ray of 23.87 keV. The splitting has the sign of eQVzz, for the excited level's tabulated quadrupole moment Q of −132 mb (Stone, IAEA, INDC(NDS)-0833, 2021).", "The isomer shift is against CaSnO₃ or SnO₂, from the density at the nucleus by a straight line that is fitted to the measured shifts of 27 sites. How well it ranks similar crystals hasn't been tested.", "Spin–orbit coupling is left out, which can move the gradients at and beside Sn. In our tests it moved some heavy elements' by next to nothing, and Bi's in Bi₂Se₃ by over half.", "The remaining notes are on the crystal's structure and ground state.", "r²SCAN puts Cu's and Ag's filled d levels too high, so such a compound's gap is typically 0.6 to 1.1 eV too narrow, and can close."], "structure": {"cell": {"a": 17.248, "b": 3.907, "c": 8.325, "beta": 104.38}, "sites": [["Ag", "4i", 0.025, 0, 0.7153], ["Y", "4i", 0.3355, 0, 0.4106], ["Sn", "4i", 0.3675, 0, 0.9231], ["S", "2a", 0, 0, 0], ["S", "2d", 0, 0.5, 0.5], ["S", "4i", 0.1713, 0, 0.3559], ["S", "4i", 0.1827, 0, 0.8227]], "relaxed_in": "r²SCAN", "starting_structure": "a calculated one from the Open Quantum Materials Database"}, "values": {"sites": {"Sn": {"isomer_shift_mm_per_s": 4.03, "quadrupole_splitting_mm_per_s": -0.56, "Vzz_1e21_V_per_m2": 6.59, "asymmetry": 0.32, "Vzz_axis": "along c"}}}, "ground_state": {"method": "r²SCAN", "program": "dft", "energy_above_hull_meV_per_atom": 83, "magnetic_order": "none"}, "notes_on_the_results": {"notes": ["By Löwdin's projections, Sn's valence shell holds 1.93 s and 1.49 p electrons, of which the p orbital along the axis of Vzz holds 0.46 electrons, and the two across it 0.52 each on average. These counts move charge from anions to cations, so they compare only between sites with like neighbours, and to about 0.03 electron. In our tests an imbalance of under 0.2 electron followed the gradient poorly. In a few test crystals an s electron was worth about +3.6 mm/s of shift, and a p electron −0.4."]}, "run_times": {"this_property": ["r²SCAN single point with electric field gradients (12 atoms, 160 k-points): 27 s on 4 vCPUs (Intel Xeon).", "r²SCAN single point (12 atoms, 160 k-points): 56 s on 4 vCPUs (Intel Xeon).", "Together these used 5.5 vCPU-minutes."]}}